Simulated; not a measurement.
{"property": "hyperfine couplings of a paramagnetic defect, as ESR and ENDOR would see them", "host": "wurtzite GaN", "formula": "GaN", "defect": "Mn on a site of Ga next to a vacancy of N", "symbol": "Mn_Ga–v_N", "charge": 2, "spin_S": "3/2", "method": "Every coupling is calculated by DFT, and not measured, in the plane-wave PAW program VASP 6.6.1 (a patched build), with the tensors as in Szász, Hornos, Marsman and Gali (Phys. Rev. B 88, 075202). Each is under its method's name: the screened hybrid HSE06; DD-PBE0, an unscreened hybrid with a share of 1/ε∞ = 0.184 of exact exchange (with ε∞ from r²SCAN in our DFT code); the meta-GGA r²SCAN; or the GGA PBEsol. With less exact exchange a trapped carrier tends to spread further. The cell has 156 sites, on r²SCAN's lattice from our DFT code, with the Γ point alone, a cutoff of 405 eV and the PAW files Ga_d_GW, Mn_pv and N. The starting structure and the spin came from an earlier search over sites, shapes and spins, in r²SCAN and HSE06 in our DFT code. HSE06 relaxed it at that spin, aiming at forces under 0.05 eV/Å. Each method was then made self-consistent at that one structure and spin, from HSE06's orbitals. To show the one k-point's error, which is probably smaller in the hybrids, PBEsol was also run on a 2×2×2 Monkhorst–Pack mesh. The contact term includes VASP's perturbative term for the core's polarisation at Mn and N, which VASP finds with a GGA's potential in every method. It leaves out the frozen core's polarisation at Ga. No zero-field splitting is given, since this method can't give one for spins on heavier atoms or on separate anions. The calculation is scalar-relativistic, with no spin–orbit coupling, and so has no g shift and no orbital term. It has no vibrations either. Nuclear spins, moments and abundances are from EasySpin's table, after Stone (IAEA INDC(NDS)-0658 and 0650).", "lab_check": "For transition-metal guests' own nuclei, the method missed its check against 28 measured couplings: HSE06's median error in a coupling's size was 39%, with 8 within 30%. DD-PBE0's was 39%, r²SCAN's 51% and PBEsol's 48%. Even the 16 d³ and d⁵ ions of V to Fe, which have little orbital moment, were all too small in size in HSE06, by 30 to 57%. The 5 d⁷ and d⁸ ions of Co, Ni and Cu, whose orbital term is left out, were all too large, by 15 to 216%. For nuclei other than transition-metal guests' own, the method passed its check against 73 measured couplings of 45 centres: HSE06's median error in a coupling's size was 7%, with 65 within 30%. DD-PBE0's was 7%, r²SCAN's 10% and PBEsol's 19%. HSE06's median error in 16 measured quadrupole couplings' sizes was 8%, and 58 of 71 centres had the point group of their source's model. Signs weren't checked, and many of the measured values were read from abstracts or from others' tables. Another 8 measured centres have no finished calculation.", "known_error": "In tests in HSE06 on a few centres, the largest coupling of the atom with the most spin changed by up to 7% in a cell twice as large (5 centres, in SiC, AlN, Si₃N₄ and HfO₂), by up to 3% with a higher cutoff and finer grids (9 centres), and by under 1% when relaxed further (10). In the first two of those tests, weaker couplings changed by up to 11% and 6%. All of those were at the Γ point. For five more centres in smaller cells of InGaZnO₄, In₂O₃ and ZnO, three of them at a mean-value point, the higher cutoff and finer grids changed none by over 4%. In narrower gaps the spin reaches further, and the errors are larger: for Se⁺ in Si, in PBEsol, 512 sites on a mesh changed the nearest Si's coupling by about 20%, and a weaker one by over a factor of two. Each PAW file was tested on a few small radicals or free ions, against all-electron X2C in PySCF in the same functional, with the coupling's operator by our own code. Each isotope below has VASP's error in a for the worst test with s-like spin, and for the worst with pure p or d spin, whose a comes from polarisation alone, where there was such a test. Those errors are percentages of the all-electron HSE06 value, and a positive one lies on the side away from zero. With p or d spin, much of r²SCAN's and PBEsol's difference from HSE06 in a is this error in the core's treatment, so b and the atoms' spins compare the functionals more fairly. The field gradients weren't tested in that way. Quadrupole couplings of B, Zn, Ga, Ge and In may be somewhat off. Searching 61 defects again, with three times the random moves, found a lower state at 7 of their 183 stable charges (4%).", "definitions": "Couplings are for H = S·A·I, with the state's whole spin S, and include the sign of the isotope's magnetic moment. The isotropic part a is the contact term. The axial part b is half of the dipolar principal value of largest size, so an axial tensor has a + 2b along its axis and a − b across it. At g = 2, 28.0 MHz splits a line by 1 mT. Vzz is the electric field gradient's principal value of largest size, and η is |Vxx − Vyy|/|Vzz|. In the methods other than HSE06, b and Vzz are from the principal values whose axes lie nearest to HSE06's. An atom's spin is the net spin, in electrons, of all the space that is nearer to it than to any other atom, so a vacancy's is shared among its neighbours. The parts by angular momentum are those within its PAW sphere, which misses much of a diffuse orbital and can take in some of a neighbour's. Places are in Å from the defect's middle. They and the axes are in the Cartesian frame of the primitive cell below. A small v is a vacancy.", "notes": ["In HSE06 the opposed spins add to -0.72, with up to -0.15 on one atom. If that is a further unpaired electron, and not just polarisation, one determinant isn't a pure spin state, and these couplings lack the projection on to one, which can change them by a third or more.", "Spin lies in the d shell of Mn. Except in high-spin d⁵ and octahedral d³, the missing orbital term can change its couplings by up to a factor of three, or even their sign."], "structure_in_HSE06": {"in_words": "One Mn lies on a 4-fold site of Ga, with 3 N at 1.90 to 1.91 Å. A 4-fold site of N is empty, 2.09 Å from the Mn.", "atoms_as_element_x_y_z_spin": ["Mn 0.00 -1.00 0.30 3.71", "N 1.65 -1.74 -0.27 0.01", "N -1.65 -1.74 -0.27 0.01", "N 0.00 -0.86 2.21 -0.09", "Ga 1.76 2.00 0.39 -0.15", "Ga -1.76 2.01 0.39 -0.15", "Ga 0.00 1.01 -2.50 -0.14"]}, "spin_on_all_atoms_by_element": {"HSE06": {"Ga": -0.4, "Mn": 3.71, "N": -0.31}, "DD-PBE0": {"Ga": -0.38, "Mn": 3.63, "N": -0.25}, "r²SCAN": {"Ga": -0.34, "Mn": 3.56, "N": -0.23}, "PBEsol": {"Ga": -0.25, "Mn": 3.29, "N": -0.05}, "PBEsol on the mesh": {"Ga": -0.23, "Mn": 3.28, "N": -0.06}}, "isotopes": {"⁵⁵Mn": {"I": "5/2", "γ/2π_MHz/T": 10.529, "Q_barn": 0.33, "natural_abundance_percent": 100.0, "tests_on_radicals": {"with pure d spin": {"all_electron_a_in_HSE06_MHz": -291, "VASP's_error_percent": {"HSE06": -9, "r²SCAN": 13, "PBEsol": 0}}}}, "⁶⁹Ga": {"I": "3/2", "γ/2π_MHz/T": 10.248, "Q_barn": 0.171, "natural_abundance_percent": 60.108, "tests_on_radicals": {"with s-like spin": {"all_electron_a_in_HSE06_MHz": 1783, "VASP's_error_percent": {"HSE06": -1, "r²SCAN": -3, "PBEsol": 0}}, "with pure p spin": {"all_electron_a_in_HSE06_MHz": -310, "VASP's_error_percent": {"HSE06": 22, "r²SCAN": 31, "PBEsol": 5}}, "VASP's_error_in_b_in_HSE06_percent": -2}}, "¹⁴N": {"I": "1", "γ/2π_MHz/T": 3.078, "Q_barn": 0.02044, "natural_abundance_percent": 99.632, "tests_on_radicals": {"with s-like spin": {"all_electron_a_in_HSE06_MHz": 127, "VASP's_error_percent": {"HSE06": 2, "r²SCAN": 13, "PBEsol": 5}}, "with pure p spin": {"all_electron_a_in_HSE06_MHz": 26.2, "VASP's_error_percent": {"HSE06": 6, "r²SCAN": 67, "PBEsol": 22}}, "VASP's_error_in_b_in_HSE06_percent": 3}}}, "about_the_shells": "No symmetry was imposed on the runs. The approximate point group has those of the crystal's operations that keep the nearby atoms within 0.07 Å (0.2 Å in a flexible network, if its bonds match), and the main spins and their couplings within 15%, in HSE06 or on a mesh if one was run. Spins and tensors are averaged over it, since the supercell and its k-point often have less symmetry than the defect. Where they split like nuclei by more than that, the group found is too low. A shell is the nuclei of one element that lie about as far from the defect's middle and whose principal values match within about 5% of the largest, by symmetry or by chance. Its values are their mean, and its place, neighbours and axis are those of one of them. Only the defect's own atoms, those with the most spin and the most strongly coupled are given, and none that lies nearly as close to the defect's image in the next cell. The values are for one frozen structure, whose spin can be gathered on fewer atoms than ESR finds. A real centre that hops or tunnels between like distortions shows their average, and one on another of the host's sites may differ.", "approximate_point_group": "Cs", "shells": [{"nucleus": "⁵⁵Mn", "count": 1, "role": "the defect's own and the one with the most spin in HSE06", "place_Å": "0.00 -1.00 0.30", "neighbours": "3 N at 1.90 to 1.91 Å", "spin_on_each_atom": {"HSE06": 3.711, "DD-PBE0": 3.628, "r²SCAN": 3.561, "PBEsol": 3.293, "PBEsol on the mesh": 3.283}, "spin_in_its_sphere_in_HSE06": {"s": 0.044, "p": 0.03, "d": 3.582}, "isotropic_a_MHz": {"HSE06": -15.3, "DD-PBE0": -12.3, "r²SCAN": 35.6, "PBEsol": -8.01, "PBEsol on the mesh": -8.87}, "core's_part_of_a_in_HSE06_MHz": -307, "axial_b_MHz": {"HSE06": -20.1, "DD-PBE0": -19.6, "r²SCAN": -17.6, "PBEsol": -16.9, "PBEsol on the mesh": -17.2}, "principal_values_in_HSE06_MHz": [-55.5, 24.4, -14.9], "quadrupole_coupling_eQVzz/h_MHz": {"HSE06": -84.2, "DD-PBE0": -83.1, "r²SCAN": -84.2, "PBEsol": -79.5, "PBEsol on the mesh": -77.5}, "η_in_HSE06": 0.76}, {"nucleus": "⁶⁹Ga", "count": 2, "place_Å": "1.76 2.00 0.39", "from_the_nearest_atom_with_the_most_spin_Å": 3.48, "neighbours": "3 N at 1.89 to 1.90 Å", "spin_on_each_atom": {"HSE06": -0.152, "DD-PBE0": -0.143, "r²SCAN": -0.134, "PBEsol": -0.105, "PBEsol on the mesh": -0.106}, "spin_in_its_sphere_in_HSE06": {"s": -0.005, "p": -0.038, "d": -0.007}, "isotropic_a_MHz": {"HSE06": -24.7, "DD-PBE0": -25.0, "r²SCAN": -27.5, "PBEsol": -29.2, "PBEsol on the mesh": -24.3}, "axial_b_MHz": {"HSE06": -8.5, "DD-PBE0": -8.23, "r²SCAN": -8.09, "PBEsol": -6.36, "PBEsol on the mesh": -6.57}, "principal_values_in_HSE06_MHz": [-41.7, -16.4, -15.9], "axis_of_b_in_HSE06": "0.83 0.45 0.33", "quadrupole_coupling_eQVzz/h_MHz": {"HSE06": 82.9, "DD-PBE0": 82.5, "r²SCAN": 79.7, "PBEsol": 80.1, "PBEsol on the mesh": 79.4}, "η_in_HSE06": 0.04}, {"nucleus": "⁶⁹Ga", "count": 2, "place_Å": "-3.24 -0.84 0.36", "from_the_nearest_atom_with_the_most_spin_Å": 3.24, "neighbours": "4 N at 1.93 to 1.95 Å", "spin_on_each_atom": {"HSE06": 0.013, "DD-PBE0": 0.014, "r²SCAN": 0.015, "PBEsol": 0.017, "PBEsol on the mesh": 0.017}, "spin_in_its_sphere_in_HSE06": {"s": 0.004, "p": 0.007, "d": 0.003}, "isotropic_a_MHz": {"HSE06": 23.5, "DD-PBE0": 24.4, "r²SCAN": 27.4, "PBEsol": 29.0, "PBEsol on the mesh": 28.7}, "axial_b_MHz": {"HSE06": 1.74, "DD-PBE0": 1.82, "r²SCAN": 1.91, "PBEsol": 2.07, "PBEsol on the mesh": 2.04}, "principal_values_in_HSE06_MHz": [27.0, 22.1, 21.3], "axis_of_b_in_HSE06": "0.80 -0.49 -0.35", "quadrupole_coupling_eQVzz/h_MHz": {"HSE06": -6.6, "DD-PBE0": -6.59, "r²SCAN": -6.42, "PBEsol": -6.54, "PBEsol on the mesh": -6.4}, "η_in_HSE06": 0.5}, {"nucleus": "⁶⁹Ga", "count": 1, "place_Å": "0.00 0.99 2.90", "from_the_nearest_atom_with_the_most_spin_Å": 3.27, "neighbours": "4 N at 1.94 to 1.98 Å", "spin_on_each_atom": {"HSE06": 0.006, "DD-PBE0": 0.006, "r²SCAN": 0.009, "PBEsol": 0.01, "PBEsol on the mesh": 0.01}, "spin_in_its_sphere_in_HSE06": {"s": 0.004, "p": 0.006}, "isotropic_a_MHz": {"HSE06": 22.3, "DD-PBE0": 23.0, "r²SCAN": 27.2, "PBEsol": 27.6, "PBEsol on the mesh": 24.2}, "axial_b_MHz": {"HSE06": 1.29, "DD-PBE0": 1.4, "r²SCAN": 1.5, "PBEsol": 1.77, "PBEsol on the mesh": 1.72}, "principal_values_in_HSE06_MHz": [24.9, 21.3, 20.7], "axis_of_b_in_HSE06": "0.00 0.85 0.53", "quadrupole_coupling_eQVzz/h_MHz": {"HSE06": 7.6, "DD-PBE0": 7.53, "r²SCAN": 7.31, "PBEsol": 7.46, "PBEsol on the mesh": 7.26}, "η_in_HSE06": 0.17}, {"nucleus": "⁶⁹Ga", "count": 2, "place_Å": "1.62 -1.77 2.91", "from_the_nearest_atom_with_the_most_spin_Å": 3.17, "neighbours": "4 N at 1.93 to 1.99 Å", "spin_on_each_atom": {"HSE06": 0.009, "DD-PBE0": 0.009, "r²SCAN": 0.01, "PBEsol": 0.011, "PBEsol on the mesh": 0.012}, "spin_in_its_sphere_in_HSE06": {"s": 0.004, "p": 0.007}, "isotropic_a_MHz": {"HSE06": 21.8, "DD-PBE0": 22.0, "r²SCAN": 25.3, "PBEsol": 25.0, "PBEsol on the mesh": 26.6}, "axial_b_MHz": {"HSE06": 1.5, "DD-PBE0": 1.58, "r²SCAN": 1.64, "PBEsol": 1.87, "PBEsol on the mesh": 1.87}, "principal_values_in_HSE06_MHz": [24.8, 20.5, 20.0], "axis_of_b_in_HSE06": "0.77 -0.42 0.48", "quadrupole_coupling_eQVzz/h_MHz": {"HSE06": 11.8, "DD-PBE0": 11.7, "r²SCAN": 11.3, "PBEsol": 11.5, "PBEsol on the mesh": 11.3}, "η_in_HSE06": 0.43}, {"nucleus": "⁶⁹Ga", "count": 2, "place_Å": "1.61 -3.62 0.34", "from_the_nearest_atom_with_the_most_spin_Å": 3.08, "neighbours": "4 N at 1.93 to 1.98 Å", "spin_on_each_atom": {"HSE06": 0.008, "DD-PBE0": 0.008, "r²SCAN": 0.009, "PBEsol": 0.011, "PBEsol on the mesh": 0.012}, "spin_in_its_sphere_in_HSE06": {"s": 0.003, "p": 0.005, "d": 0.001}, "isotropic_a_MHz": {"HSE06": 14.6, "DD-PBE0": 15.1, "r²SCAN": 17.1, "PBEsol": 17.9, "PBEsol on the mesh": 21.2}, "axial_b_MHz": {"HSE06": 1.34, "DD-PBE0": 1.41, "r²SCAN": 1.43, "PBEsol": 1.7, "PBEsol on the mesh": 1.69}, "principal_values_in_HSE06_MHz": [17.3, 13.7, 12.9], "axis_of_b_in_HSE06": "-0.19 0.96 -0.18", "quadrupole_coupling_eQVzz/h_MHz": {"HSE06": 10.7, "DD-PBE0": 10.8, "r²SCAN": 10.6, "PBEsol": 11.1, "PBEsol on the mesh": 10.9}, "η_in_HSE06": 0.5}, {"nucleus": "⁶⁹Ga", "count": 1, "place_Å": "0.00 1.01 -2.50", "from_the_nearest_atom_with_the_most_spin_Å": 3.45, "neighbours": "3 N at 1.89 Å", "spin_on_each_atom": {"HSE06": -0.135, "DD-PBE0": -0.129, "r²SCAN": -0.12, "PBEsol": -0.1, "PBEsol on the mesh": -0.101}, "spin_in_its_sphere_in_HSE06": {"s": -0.001, "p": -0.032, "d": -0.007}, "isotropic_a_MHz": {"PBEsol": -11.5, "PBEsol on the mesh": -8.81}, "axial_b_MHz": {"HSE06": -7.32, "DD-PBE0": -7.18, "r²SCAN": -7.13, "PBEsol": -5.98, "PBEsol on the mesh": -6.14}, "principal_values_in_HSE06_MHz": [-15.9, 6.29, 5.77], "axis_of_b_in_HSE06": "0.00 0.02 1.00", "quadrupole_coupling_eQVzz/h_MHz": {"HSE06": 88.6, "DD-PBE0": 88.1, "r²SCAN": 85.8, "PBEsol": 85.6, "PBEsol on the mesh": 84.9}, "η_in_HSE06": 0.02}, {"nucleus": "¹⁴N", "count": 1, "place_Å": "0.00 -0.86 2.21", "from_the_nearest_atom_with_the_most_spin_Å": 1.91, "neighbours": "1 Mn at 1.91 Å and 3 Ga at 1.98 to 1.99 Å", "spin_on_each_atom": {"HSE06": -0.086, "DD-PBE0": -0.064, "r²SCAN": -0.048, "PBEsol": 0.001, "PBEsol on the mesh": 0.0}, "spin_in_its_sphere_in_HSE06": {"s": -0.007, "p": -0.081}, "isotropic_a_MHz": {"HSE06": -5.22, "DD-PBE0": -4.54, "r²SCAN": -3.29, "PBEsol": -3.08, "PBEsol on the mesh": -2.81}, "core's_part_of_a_in_HSE06_MHz": 1.85, "axial_b_MHz": {"HSE06": -2.36, "DD-PBE0": -2.12, "r²SCAN": -1.97, "PBEsol": -1.49, "PBEsol on the mesh": -1.5}, "principal_values_in_HSE06_MHz": [-9.94, -3.11, -2.6], "axis_of_b_in_HSE06": "0.00 0.03 1.00", "quadrupole_coupling_eQVzz/h_MHz": {"HSE06": 1.09, "DD-PBE0": 1.01, "r²SCAN": 0.95, "PBEsol": 0.76, "PBEsol on the mesh": 0.74}, "η_in_HSE06": 0.28}], "agreement_between_methods": {"about": "Each is against HSE06. The overlap is 1 − Σ|s − s′|/Σ(|s| + |s′|) over all atoms, and is 1 where their spins are the same. The counts and the mean are over the shells above that have a principal value of 5 MHz or more in HSE06, and the mean is of the changes' sizes, in the principal value whose axis lies nearest to that of HSE06's largest.", "DD-PBE0": {"overlap_of_the_atoms'_spins": 0.98, "shells_with_the_same_sign_of_a": "8 of 8", "same_strongest_shell": true, "mean_change_in_the_largest_principal_value_percent": 5}, "r²SCAN": {"overlap_of_the_atoms'_spins": 0.96, "shells_with_the_same_sign_of_a": "7 of 8", "same_strongest_shell": true, "mean_change_in_the_largest_principal_value_percent": 27}, "PBEsol": {"overlap_of_the_atoms'_spins": 0.9, "shells_with_the_same_sign_of_a": "8 of 8", "same_strongest_shell": false, "mean_change_in_the_largest_principal_value_percent": 25}}, "host_crystal": {"space_group": "P6_3mc", "primitive_cell_Å": ["3.1839 0.0000 0.0000", "-1.5920 2.7574 0.0000", "0.0000 0.0000 5.1846"], "supercell_matrix": [[3, -1, 1], [-2, -3, 2], [1, -2, -2]], "nearest_image_Å": 12.6}, "run_times": ["a rough start in PBEsol or PBEsol+U, an HSE06 relaxation, and the couplings in HSE06 and then in the three other methods, and in PBEsol on a mesh, in VASP (155 atoms): 7,957 s on 32 vCPUs (AMD EPYC)."]}